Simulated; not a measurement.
{"formula": "Na4GeS4", "space_group": "P-42_1c", "property": "spin–orbit splittings at the band edges", "method": {"name": "r²SCAN with spin–orbit coupling", "program": "dft", "known_error": "In our tests on 11 semiconductors with no atom heavier than tellurium, r²SCAN's split-off energies were typically 5% under the measured ones (in Carrier and Wei, arXiv:cond-mat/0403409), while its gaps are usually too narrow, and its spin splittings have had only one test against measurement (Sakano et al., arXiv:1205.3005)."}, "notes": ["The bands, and so the gap, were made self-consistent with spin–orbit coupling, with no atom moved.", "The remaining notes are on the crystal's structure and ground state.", "The gap in r²SCAN is typically 20 to 30% too narrow, by our tests."], "structure": {"cell": {"a": 7.698, "c": 6.86}, "sites": [["Na", "8e", 0.0919, 0.301, 0.4707], ["Ge", "2a", 0, 0, 0], ["S", "8e", 0.0879, 0.7754, 0.8194]], "relaxed_in": "r²SCAN", "starting_structure": "a guess, made by putting other elements into another crystal's structure, and relaxing or resizing it with learned potentials"}, "values": {"r²SCAN_gap_without_the_coupling_eV": 2.92, "r²SCAN_gap_with_the_coupling_eV": 2.92, "valence_top_at": "Γ", "conduction_bottom_at": "Γ", "valence_spin_splitting_meV": 0, "valence_spin_splitting_coefficient_α_eV_Å": "under 0.05", "conduction_spin_splitting_meV": 0, "conduction_spin_splitting_coefficient_α_eV_Å": "under 0.05"}, "ground_state": {"method": "r²SCAN", "program": "dft", "energy_above_hull_meV_per_atom": 0, "magnetic_order": "none"}, "notes_on_the_results": {"notes": ["Without the coupling, neither edge is a threefold level that lies clear of the other bands, so no split-off energy is given.", "Spins at the valence edge: the band's two branches lie within 1 meV of each other. Near Γ they have no splitting that is linear in k, or one with a coefficient under 0.05 eV Å. The fit gives about 0.008, which is too small to be resolved here.", "Spins at the conduction edge: the band's two branches lie within 1 meV of each other. Near Γ they have no splitting that is linear in k, or one with a coefficient under 0.05 eV Å. The fit gives about 0.008, which is too small to be resolved here."]}, "run_times": {"this_property": ["r²SCAN+SOC single point with band energies (18 atoms, 36 k-points, with a search for the band edges over many further k-points): 92 s on 16 vCPUs (Intel Xeon)."]}}